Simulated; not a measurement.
{"formula": "VMnAs", "space_group": "Pnma", "property": "magnetocrystalline anisotropy and orbital moments", "method": {"name": "r²SCAN with spin–orbit coupling, in the projected form, by second variation, summed by tetrahedra, without the spins' canting", "program": "dft", "known_error": "On 20 ferromagnetic metals in our tests, given their measured structures and orders, it had the measured easy direction for 16 and the anisotropy constant within a factor of two for 10, but another order can reverse its sign. r²SCAN has no unique form for spins that can tilt. On 60 random magnets with small cells, in the DFT code but with smearing, older PAW data and coarser k-meshes, the spin–orbit part in its multicollinear form, which we trust less, differed from the projected form's by a median of 21%, and had the other sign for 6."}, "notes": ["The anisotropy field is 2K/M, the magnetic hardness is √(K/μ₀M²), and the bound on the energy product is for a coercivity as large as that field.", "The anisotropy is for 0 K, and includes the dipolar energy. We haven't tested the orbital moments against measurements.", "The remaining notes are on the crystal's structure and ground state.", "r²SCAN can give a metal moments that are too large, or that the real one lacks, and can choose the wrong order.", "r²SCAN's large moments on V or Mn made several metals' volumes over 5% too large in our tests."], "caution": "The crystal's structure or ground state is in some doubt; see the notes after the results.", "values": {"anisotropy_constant_MJ_per_m3": 0.26, "anisotropy_energy_meV_per_magnetic_atom": 0.035, "easy_axis": "b", "hard_axis": "c", "direction_is_clear_of_the_k_point_error": true, "anisotropy_field_T": 2.4, "magnetic_hardness_parameter": 2.15, "bound_on_the_energy_product_kJ_per_m3": 14, "spin_magnetisation_T": 0.26, "orbital_moments_μB": {"spins along b": {"V": -0.028, "Mn": 0.023}, "spins along a": {"V": -0.025, "Mn": 0.023}}}, "structure": {"cell": {"a": 6.184, "b": 3.846, "c": 7.391}, "sites": [["V", "4c", 0.0413, 0.25, 0.1858], ["Mn", "4c", 0.1377, 0.25, 0.551], ["As", "4c", 0.237, 0.25, 0.8696]], "relaxed_in": "r²SCAN", "starting_structure": "a calculated one from the Open Quantum Materials Database"}, "ground_state": {"method": "r²SCAN", "program": "dft", "energy_above_hull_meV_per_atom": 66, "magnetic_order": "ferrimagnetic"}, "notes_on_the_results": {"notes": ["In the calculated order, spins are parallel out to 2.68 Å, and opposed in all of the Mn–V pairs at 2.76 Å and in all at 2.94 Å. The real crystal's pattern can be another.", "Spin–orbit coupling is added to the collinear state by second variation. In r²SCAN the spin moments within atomic spheres are V −2.06, Mn 3.22, As 0.03 μB. The magnetic atoms are taken to be those of V and Mn.", "The easiest direction is b. Spins along a cost 0.0350 meV per magnetic atom more, and along c, the hardest, 0.1162. The barrier between the first two is K = 0.255 MJ/m³, to within about 0.005 from the k-points and how they are summed.", "In meV per magnetic atom, the energy along a less that along b is made of +0.0228 from spin–orbit coupling in second variation with smearing, +0.0006 from removing the smearing and +0.0116 from the dipolar fields between the atoms (without a sample's shape). Half the change in each element's spin–orbit energy is V +0.0153, Mn −0.0078, As +0.0152. That splits what two elements cause together equally between them, and would add up to the first part if second order were exact.", "Orbital moments are means over a site's atoms, projected on orthogonalised (Löwdin) atomic orbitals, in second variation, and positive where parallel to the atom's spin.", "The dipolar part is summed over the spin density of the run without spin–orbit coupling. It leaves out each atom's field on itself, taking an atom to be all the points that lie nearest to it. With touching spheres as the atoms, it would be +0.0103 meV per magnetic atom, in place of +0.0116.", "In its projected form, r²SCAN sees the spin density only along the direction that is being tested, so a tilt of the spins away from that direction has no exchange field. Symmetry lets the spins cant when they lie along some of these directions. The projected form leaves out the energy of that canting, which can exceed the whole anisotropy, and reverse its sign.", "The finest k-mesh has 2,000 points. The directions' energies are summed on it by tetrahedra, which have no smearing but converge more slowly with the k-mesh. The density, the spin and orbital moments and the elements' shares have a Gaussian smearing of 0.1 eV. The PAW data and the cutoff, of 528 eV, are the defaults of the DFT code.", "The remaining notes are on the crystal's structure and ground state.", "The crystal lies 66 meV per atom above another structure of this formula, a measured one (COD 1008988) in space group P4/nmm."]}, "run_times": {"this_property": ["r²SCAN single point (12 atoms, 250 k-points, spin-polarised): 38 s on 8 vCPUs (Intel Xeon).", "NumPy and SciPy, dipolar sum over the spin density: 8 s on 8 vCPUs (Intel Xeon).", "r²SCAN single point with force-theorem magnetic anisotropy, continued from the converged state (12 atoms, 250 k-points, 2,000-point k-mesh for the non-self-consistent bands, spin-polarised): 8.6 min on 8 vCPUs (Intel Xeon).", "Together these used 75 vCPU-minutes."]}}